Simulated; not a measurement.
{"formula": "NiSi", "space_group": "Pnma", "property": "dilute substitutional solute", "of": {"solute": "Cu"}, "method": {"name": "r²SCAN supercell, relaxed in a fixed cell and corrected for its strain", "program": "dft", "known_error": "In pure non-magnetic metals, plain r²SCAN missed 22 measured heats of solution by 0.13 eV on average and up to 0.5, 32 changes of volume by 0.6 Å³ and up to 3.8, with transition metals' the worst, and 18 bindings with a vacancy by 0.07 eV and up to 0.2, and all three heats at saturation were 0.3 to 0.7 eV too high; no compound was checked."}, "notes": ["One atom of Cu took the place of one of Ni or Si in a supercell of 64 atoms that repeats every 10.1 Å, and the atoms were relaxed in the fixed cell. Each of two unlike sites was calculated.", "No site between the atoms was calculated. Each relaxation kept its starting symmetry, so a lower form with less would have been missed. Zero-point motion and the entropy of vibrations are left out."], "caution": "The crystal's structure or ground state is in some doubt; see the notes after the results.", "values": {"replaces": "Ni", "heat_of_solution_from_its_element_eV": 0.52, "chemical_potential_of_the_replaced_atom_for_that_heat_from_its_element_eV": -0.85, "heat_of_solution_at_saturation_eV": 0.59, "change_of_volume_Å3_per_solute_atom": 2.3}, "structure": {"cell": {"a": 5.104, "b": 3.354, "c": 5.558}, "sites": [["Ni", "4c", 0.0078, 0.25, 0.1888], ["Si", "4c", 0.1787, 0.25, 0.5841]], "relaxed_in": "r²SCAN", "starting_structure": "a measured one from the Crystallography Open Database"}, "ground_state": {"method": "r²SCAN", "program": "dft", "energy_above_hull_meV_per_atom": 0, "magnetic_order": "none"}, "notes_on_the_results": {"notes": ["Its heat of solution on Ni is 0.52 eV, counted from fcc Cu (space group Fm-3m). That is for the growth of the host that favours the solute most, with a chemical potential, counted from the element at 0 K, of −0.85 eV for Ni, in equilibrium with solid NiSi₂ from the Materials Project. It would be 0.74 eV on Si, in the growth that favours each. At saturation the heat on Ni is 0.59 eV, with chemical potentials, counted from the elements at 0 K, of −0.07 eV for Cu and −0.85 eV for Ni, in equilibrium with solid NiSi₂ from the Materials Project and solid Cu₄Si from our own calculations. The higher that is, the less dissolves.", "Relaxing moves the nearest atoms: 6 Si by 0.05 Å outwards on average; 4 Ni by 0.01 Å inwards on average. By the cell's stress and the host's bulk modulus, each atom of Cu would swell the crystal by 2.3 Å³, or 19% of a mean atom's volume. The Cu has next to no moment.", "The remaining notes are on the crystal's structure and ground state.", "Learned potentials relaxed some other structures of this formula and put them higher, and DFT didn't calculate them, so one may still be lower."]}, "run_times": {"this_property": ["Choice of a supercell: 2 s on 16 vCPUs (Intel Xeon).", "r²SCAN single point, 6 runs: from 8 s (8 atoms, 1,536 k-points) to 3.8 min (64 atoms, 192 k-points) on 16 vCPUs (AMD EPYC), summing to 10 min.", "r²SCAN single point (8 atoms, 1,536 k-points): 13 s on 4 vCPUs (AMD EPYC).", "r²SCAN relaxation in a fixed cell, 4 runs (64 atoms, 3×3×3 k-mesh): from 44 s (4 steps) to 74 s (5 steps) on 16 vCPUs (AMD EPYC), summing to 3.7 min.", "Together these used 3.7 vCPU-hours.", "Its runs, timed or not, include those on the perfect crystal, but not any shared ones behind its elements' energies and its competing phases."]}}